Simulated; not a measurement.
{"formula": "ScAsO4", "space_group": "I4_1/amd", "property": "point defect", "of": {"defect": "Cl on O's site"}, "method": {"name": "HSE06 supercell at one k-point, with the atoms held where r²SCAN left them after a search in PBEsol, and corrected for its size", "program": "VASP 6.6.1, with our DFT code for the band gap and the permittivities, and pydefect 0.10.1 for the correction", "known_error": "Twenty donors' levels were 0.13 eV from measured ones on average, but the eight deeper than 0.1 eV were 0.3 off and the worst 1.2."}, "notes": ["Charges from +1 to −1 were calculated, in a supercell of 72 atoms whose images lie 9.5 Å apart. There, at one mean-value k-point, away from Γ, VASP relaxed twelve defect structures with PBEsol, and then, with r²SCAN, the best at each charge that the defect held. A relaxation stops, often at its first step in the second functional, once it is predicted to gain under 4 meV more in the first or 8 meV in the second, and that gain is counted. One that runs out of steps may have up to 50 meV left. The size correction (after Kumagai and Oba) uses a static permittivity of 11.9 to 14.4 by axis.", "Only the nearest neighbours are listed, so longer bonds may be left out.", "The remaining notes are on the crystal's structure and ground state.", "The gap in r²SCAN is typically 20 to 30% too narrow, by our tests."], "caution": "Some of these results are doubtful; see the notes after them.", "structure": {"origin_choice": 2, "cell": {"a": 6.725, "c": 6.119}, "sites": [["Sc", "4a", 0, 0.75, 0.125], ["As", "4b", 0, 0.25, 0.375], ["O", "16h", 0, 0.0631, 0.1918]], "relaxed_in": "r²SCAN", "starting_structure": "a calculated one from the Materials Project"}, "values": {"host_band_gap_eV": 6.0, "stable_charges": [1, -1], "transition_levels": [{"charges": "+1/-1", "above_valence_band_eV": 3.54, "below_conduction_band_eV": 2.46}]}, "ground_state": {"method": "r²SCAN", "program": "our DFT code", "energy_above_hull_meV_per_atom": 0, "magnetic_order": "none"}, "notes_on_the_results": {"notes": ["VASP then ran HSE06 on three of the defect's structures and on the perfect cell, with the atoms held. Those are the states that were stable in r²SCAN or might become so, and the hybrid hasn't tested any other charge. The valence-band top is the perfect cell's highest level, moved by r²SCAN's step from its k-point to the true top, and the gap of 6.0 eV is HSE06's by our DFT code.", "As the Fermi level rises through the gap, the defect's charge goes from +1 to −1. (+1/−1) lies 3.54 eV above the valence-band top and 2.46 eV below the conduction-band bottom. It takes more than one electron at once (negative U), and there the charge 0 lies 0.38 eV higher.", "Counting from the valence-band top, the study from r²SCAN's energies, in the same gap, has (+1/−1) at 3.43 eV.", "At a charge of +1, it has 1 As at 2.11 Å and 2 Sc at 2.48 to 2.62 Å, where O had 1 As at 1.68 Å and 2 Sc at 2.15 to 2.31 Å, and lies 0.4 Å off the site. At a charge of −1, it has 2 Sc at 2.36 to 2.52 Å, 4 O at 2.66 to 2.87 Å and 1 As at 2.73 Å, where O had 1 As at 1.68 Å, 2 Sc at 2.15 to 2.31 Å and 4 O at 2.50 to 2.86 Å, and one As atom has moved 1.1 Å away from the defect's site.", "HSE06 often makes so wide a gap too narrow, by a few tenths of an eV or, in the widest, by over 2 eV, so levels may lie further from one edge or both than is given, and one just inside the true gap may be missed."]}, "run_times": {"this_property": ["Our DFT code, r²SCAN single point (12 atoms, 4×4×4 k-mesh): 9 s on 4 vCPUs (Intel Xeon Platinum 8488C).", "Our DFT code, HSE06 single point with band energies (12 atoms, 32 k-points, bands at 1 k-point): 15 s on 16 vCPUs (AMD EPYC).", "Our DFT code, r²SCAN single point with band energies (12 atoms, 5×5×5 k-mesh, bands at 4 k-points): 7 s on 4 vCPUs (AMD EPYC).", "Our DFT code, r²SCAN DFPT Γ-point phonons, permittivity and Born charges with their ground state (12 atoms, 4×4×4 k-mesh, further k-points of its own for the field's response): 42 s on 4 vCPUs (Intel Xeon 6975P-C).", "pydefect, finite-size charge corrections, 12 runs: 2 to 3 s each on 4 vCPUs, summing to 25 s.", "Its runs, timed or not, include those on the perfect crystal, and the semilocal search for the defect's structures."]}}